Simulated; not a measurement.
{"material": "amorphous As₂₃Sb₂₃Se₅₄", "nominal_atomic_percent": {"As": 23.0, "Sb": 23.0, "Se": 54.0}, "how_its_cells_were_made": "A learned potential (a NEP) cooled 6 melts of about 100 atoms (starting temperature 1200 K) at 0.7 K/ps, under 0.3 GPa, and another, PET-MAD, annealed them. VASP, in r²SCAN+rVV10 without spin, then relaxed each glass's atoms and volume at 0 K. The melts were cooled under a load, which was chosen to bring six trial glasses near their measured densities. So fast a quench leaves more disorder than a real glass has, and the composition may really crystallise or unmix.", "cell": "Number 1 of 6. One cell's values scatter about the glass's.", "atoms_in_the_cell": {"As": 23, "Sb": 23, "Se": 54}, "structure": {"method": "A learned potential's quench, last relaxed in r²SCAN+rVV10 by our DFT code.", "cubic_cell_side_angstrom": 14.419, "positions_angstrom": {"As": [[5.75, 12.99, 2.18], [2.62, 14.31, 2.79], [12.31, 0.61, 14.28], [6.18, 5.22, 3.01], [9.88, 1.57, 2.67], [13.78, 4.94, 10.24], [9.88, 0.43, 0.45], [14.21, 13.1, 4.84], [12.3, 1.24, 3.05], [0.09, 6.95, 13.61], [8.46, 6.26, 3.3], [4.58, 10.78, 2.35], [11.98, 13.33, 3.76], [1.93, 4.86, 1.68], [5.02, 9.61, 9.65], [2.87, 11.32, 4.16], [4.54, 3.46, 0.24], [0.5, 3.53, 7.4], [9.5, 4.39, 0.04], [6.19, 8.53, 11.57], [9.1, 8.36, 6.2], [0.52, 2.74, 1.83], [1.01, 12.35, 2.82]], "Sb": [[3.42, 7.94, 5.55], [11.6, 12.77, 8.01], [3.51, 5.88, 10.35], [5.91, 5.73, 6.74], [5.63, 13.08, 9.13], [0.22, 2.85, 12.87], [9.06, 10.87, 9.39], [12.35, 2.02, 5.63], [6.99, 11.39, 5.45], [7.87, 7.11, 9.89], [0.94, 13.93, 10.35], [11.31, 7.81, 1.54], [10.0, 14.08, 11.33], [10.81, 11.15, 0.15], [14.23, 9.92, 11.13], [6.02, 0.74, 12.89], [11.5, 5.5, 6.98], [0.85, 8.49, 2.56], [10.56, 4.46, 11.11], [0.74, 10.32, 7.19], [3.96, 2.09, 8.84], [4.75, 11.49, 13.03], [6.75, 2.96, 6.25]], "Se": [[5.76, 4.96, 9.28], [5.37, 1.34, 0.96], [8.91, 2.16, 13.57], [5.03, 3.13, 12.34], [6.29, 1.12, 9.67], [7.84, 12.66, 3.35], [3.89, 13.76, 12.13], [6.77, 12.35, 0.05], [12.92, 3.11, 8.77], [12.3, 0.84, 11.89], [6.85, 9.19, 8.13], [0.87, 8.04, 5.87], [13.91, 4.3, 5.34], [0.85, 7.44, 11.34], [7.35, 12.1, 10.95], [1.64, 1.43, 0.15], [11.21, 10.19, 2.54], [2.68, 14.27, 8.4], [1.93, 11.21, 10.57], [14.31, 6.03, 2.24], [3.38, 8.04, 8.89], [7.16, 13.43, 7.03], [0.73, 5.72, 8.42], [3.66, 13.52, 4.84], [1.79, 5.09, 13.65], [1.58, 2.32, 10.84], [13.27, 9.49, 8.74], [1.45, 8.71, 14.39], [11.14, 7.57, 5.26], [9.7, 8.77, 10.7], [13.99, 13.79, 8.08], [3.1, 11.52, 0.63], [6.4, 4.99, 0.65], [3.47, 5.37, 5.9], [8.96, 5.46, 8.04], [4.32, 2.06, 6.27], [11.72, 8.88, 13.62], [11.16, 11.79, 11.04], [4.61, 7.06, 12.42], [10.29, 3.59, 5.6], [9.49, 10.7, 5.81], [10.37, 3.89, 2.24], [8.36, 5.52, 11.93], [6.83, 2.99, 3.66], [13.33, 10.95, 5.48], [11.69, 4.75, 13.48], [1.5, 1.78, 3.83], [8.76, 7.31, 1.14], [7.37, 8.07, 4.47], [11.92, 6.49, 10.15], [3.29, 7.81, 2.91], [12.92, 12.74, 0.3], [10.11, 0.35, 8.86], [10.72, 13.99, 5.76]]}}, "density": {"method": "The volume that VASP's r²SCAN+rVV10 gave after the learned potential's quench.", "known_error": "It was about 4% under the measured density in 32 chalcogenide glasses and films.", "g_per_cm3": 4.87}, "thermal_conductivity": {"method": "Calculated by the harmonic theory of Allen and Feldman, in r²SCAN+rVV10 without spin, by our plane-wave PAW DFT code. That relaxed the cell's atoms again at its volume, to 0.003 eV/Å, and found its force constants by perturbation theory, at 300 eV and Γ. They were interpolated to 4×4×4 wavevectors, with the long-ranged forces of the Born charges. A mode's diffusivity sums its couplings to the others by the heat flux, and we gave that sum's delta function a Gaussian's standard deviation of 0.35 meV, which is four spacings of the lower half of the modes. The modes have Bose–Einstein statistics, and the structure is frozen at every temperature. Anharmonicity, the long free paths of sound waves, any electrons' heat and a film's interfaces are left out.", "known_error": "It usually reads low, and it failed its check on changes. For about 35 chalcogenide glasses and films at room temperature, it gave a median of about 0.75 of the measured value, and 0.6 to 1.15 for eight in ten. Most bulk selenides read about 0.7, as did Ge₂Sb₂Te₅, the best-measured film, while one laboratory's films and two Te-rich glasses mostly read high. It followed the changes among bulk Ge–Ga–Se glasses, but among like tellurides it did worse than assuming none. Other temperatures are unchecked, and many such glasses soften or crystallise below 600 K.", "at_300_k_w_per_m_k": 0.162, "along_x_y_and_z_at_300_k_w_per_m_k": [0.139, 0.171, 0.175], "by_temperature_w_per_m_k": {"100 K": 0.146, "150 K": 0.155, "200 K": 0.159, "250 K": 0.161, "300 K": 0.162, "400 K": 0.163, "500 K": 0.163, "600 K": 0.164}}, "dielectric_response": {"method": "Perturbation theory in r²SCAN+rVV10 by our DFT code, on one shifted k-point, with the ions' part from the harmonic modes at Γ. One soft mode can dominate that part in a cell.", "known_error": "These weren't checked against measurements, and defect levels in a quenched cell's gap can inflate them. In 99 chalcogenide cells the electronic constant was a median 6% above that of a method in VASP, and the static one 9%. In this cell, the program warned that the k-points may be too few for this response.", "electronic_dielectric_constant": 10.9, "static_dielectric_constant": 21.8, "mean_born_charges_e": {"As": 1.13, "Sb": 2.93, "Se": -1.73}}, "run_times": ["r²SCAN+rVV10 relaxation, perturbation theory with a field and Allen–Feldman sums in our DFT code (100 atoms): 1,260 s on 16 vCPUs (AMD EPYC)."]}